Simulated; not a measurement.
{"formula": "(NH4)2NaAlF6", "space_group": "Fm-3m", "property": "Seebeck coefficient against doping and temperature", "of": {"carriers": "holes"}, "method": {"name": "Boltzmann equation at a constant relaxation time, on r²SCAN's bands with spin–orbit coupling", "program": "The DFT code and BoltzTraP2 26.3.1", "known_error": "In our only tests with gaps over 1 eV in r²SCAN, on three oxides and TiCoSb, whose gaps reach 2.2 eV, it fell short of all 14 measured coefficients, typically by a third."}, "notes": ["BoltzTraP2 interpolated the bands from 37 k-points that symmetry leaves distinct, and misses further points near the edges by about 1 meV.", "Each mass is that of one parabolic band with as many holes and the same conductivity or Seebeck coefficient.", "While one sign of carrier conducts, the coefficient depends on how the relaxation time changes with energy, and not on its length. The second set of values has scattering in proportion to the density of states, which in doped crystals missed measurements by more, nearly always falling short, and sometimes had the wrong sign.", "Doping only moves the Fermi level in the static crystal's bands, which is crude at 10²¹ per cm³. Phonon drag and polarons are left out, and whether the crystal can be so doped or so heated isn't calculated.", "The remaining notes are on the crystal's structure and ground state.", "The gap in r²SCAN is typically 20 to 30% too narrow, by our tests."], "caution": "Some of these results are doubtful; see the notes after them.", "values": {"net_doping_per_cm3": [1e+18, 1e+19, 1e+20, 1e+21], "seebeck_coefficient_microvolt_per_K": {"300 K": [843, 644, 446, 247], "600 K": [887, 689, 490, 291], "900 K": [908, 710, 511, 312]}, "seebeck_coefficient_with_scattering_by_density_of_states_microvolt_per_K": {"300 K": [809, 611, 413, 219], "600 K": [873, 675, 476, 278], "900 K": [906, 707, 509, 310]}, "conductivity_over_relaxation_time_1e18_per_ohm_m_s": {"300 K": [0.0032, 0.032, 0.32, 3.1], "600 K": [0.0021, 0.021, 0.21, 2.1], "900 K": [0.0016, 0.016, 0.16, 1.5]}, "fermi_level_below_the_valence_band_top_eV": {"300 K": [-0.2, -0.14, -0.08, -0.01], "600 K": [-0.45, -0.33, -0.21, -0.09], "900 K": [-0.71, -0.53, -0.35, -0.17]}, "conductivity_mass_in_electron_masses": {"300 K": [8.8, 8.8, 8.8, 9.1], "600 K": [13, 13, 13, 14], "900 K": [18, 18, 18, 19]}, "seebeck_mass_in_electron_masses": {"300 K": [15, 15, 15, 14], "600 K": [11, 11, 10, 10], "900 K": [8.3, 8.3, 8.3, 8.1]}, "highest_power_factor_over_relaxation_time_1e10_W_per_m_K2_s": {"300 K": 19, "600 K": 17, "900 K": 15}, "doping_at_that_power_factor_per_cm3": {"300 K": 1e+21, "600 K": 1e+21, "900 K": 1e+21}, "seebeck_coefficient_at_that_power_factor_microvolt_per_K": {"300 K": 247, "600 K": 291, "900 K": 312}, "gap_of_these_bands_eV": 7.62}, "structure": {"cell": {"a": 8.364}, "sites": [["Na", "4a", 0, 0, 0], ["Al", "4b", 0.5, 0.5, 0.5], ["N", "8c", 0.25, 0.25, 0.25], ["H", "32f", 0.3204, 0.3204, 0.3204], ["F", "24e", 0.2832, 0, 0]], "relaxed_in": "r²SCAN", "starting_structure": "a measured one from the Crystallography Open Database"}, "ground_state": {"method": "r²SCAN", "program": "dft", "energy_above_hull_meV_per_atom": 0, "magnetic_order": "none"}, "notes_on_the_results": {"notes": ["The holes are so heavy that they may hop rather than move in bands, which the calculation assumes.", "The bands have a gap of 7.62 eV, against a gap of 7.63 eV without spin–orbit coupling.", "Within 0.3 eV of their top, the valence bands have maxima at Γ (one valley, shared by 2 bands) and at Γ (one valley, 0.03 eV lower).", "The highest power factor is sought among the dopings of 10¹⁷ to 10²¹ per cm³ that give the coefficient the carriers' own sign, and leave the Fermi level within 0.5 eV of the gap. At 300, 600 and 900 K it is still rising at one of those limits."]}, "run_times": {"this_property": ["r²SCAN+SOC single point with band energies, 2 runs (18 atoms, 4×4×4 k-mesh): 6 s (bands at 20 k-points) and 8 s (bands at 38 k-points) on 16 vCPUs (AMD EPYC).", "r²SCAN+SOC single point with band energies (18 atoms, 4×4×4 k-mesh, bands at 7 k-points): 12 s on 4 vCPUs (AMD EPYC).", "BoltzTraP2, band interpolation and Boltzmann transport (18 atoms, 10 bands, 37 irreducible k-points): 6 s on 4 vCPUs (AMD EPYC).", "BoltzTraP2, band interpolation and search for valleys (18 atoms, 10 bands, 37 irreducible k-points): 4 s on 4 vCPUs (AMD EPYC).", "Together these used 5.2 vCPU-minutes."]}}